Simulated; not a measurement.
{"material": "amorphous SiO₂/largely crystalline HfO₂ with an oxide layer of 75% Zr and 25% Ce", "family": "dipole layers between amorphous silica and largely crystalline hafnia", "design": {"dopant": "Ce", "codopant": "Zr", "share": 75}, "added_cations_1e14_per_cm2": {"Ce": 1.81, "Zr": 5.44}, "method": "Learned potentials made this structure. NEP89 quenched the two films, and PET-MAD relaxed them, and then, with every mass set to 25 u, melted the middle of the stack at 5000 K, held it at 3200 K for 4.5 ps, cooled it to 1400 K in 9 ps and then to 100 K, and relaxed it. r²SCAN at 500 eV (PAW, Γ point, dipole correction) then relaxed it for up to 12 steps, towards 0.12 eV/Å. Atoms tagged 0 stayed where the potentials put them, and those tagged 2 moved as one body. The undoped stacks' and crystalline oxides' values were calculated beforehand in the DFT code, with the same PAW files. A threshold shift is the vacuum step of a blank, which is the same stack with a layer of HfO₂, less this stack's.", "check_against_measurements": "This method missed its check: for six elements, differences between mean shifts were 0.32 V off, where 0.25 was allowed and predicting no change gives 0.44. That supports a large change's direction, and not its size. The other quantities are unchecked. No measured shift was compared for Ce. No measured shift was compared for Zr.", "limits": "There is no silicon channel, gate metal or fixed charge, and the layer was put at the interface by hand. The potentials have no explicit long-range electrostatics. PET-MAD's energies favour large dipoles more than r²SCAN's do, so it probably exaggerates differences between layers. The slab's free faces can set its gap. The melt's height is fixed by an assumed volume for each oxide, which the added thickness mostly repeats.", "note": "This is one small glass. Its step scatters from glass to glass by 0.6 to 1.2 V, depending on the layer, so only the mean of many is a prediction. A state's shares are as the DFT code divides it among the atoms, and another division would give other shares.", "zero_of_the_shifts": "The blank only adds HfO₂ to HfO₂, which should shift nothing, yet its vacuum step lies 0.26 ± 0.05 V from that of the stack with no layer, for an unknown cause. So the zero of these shifts is unsure by about that much, and those from the blank were mostly more negative than the measured ones.", "threshold_shift_of_all_cells_V": {"mean": -0.289, "standard_error": 0.06, "cells": 124, "mean_from_the_stack_with_no_layer": -0.02}, "r2SCAN": {"vacuum_step_hafnia_less_silica_eV": -1.974, "slab_gap_eV": 1.913, "highest_filled_state_shares": {"Si": 0.01, "O": 0.96, "Hf": 0.01, "Zr": 0.01, "Ce": 0.01}, "lowest_empty_state_shares": {"Si": 0.0, "O": 0.05, "Hf": 0.0, "Zr": 0.0, "Ce": 0.95}, "threshold_shift_V": 0.191, "largest_force_left_eV_per_angstrom": 0.079, "dopants": {"Ce": {"effective_coordination_number": 6.03, "oxygen_bond_angstrom": 2.262, "share_of_its_oxygens_on_Si": 0.29, "share_of_its_oxygens_on_Hf": 0.5}, "Zr": {"effective_coordination_number": 5.26, "oxygen_bond_angstrom": 2.085, "share_of_its_oxygens_on_Si": 0.33, "share_of_its_oxygens_on_Hf": 0.59}}, "Si_O_Si_bridges": 42, "oxygens_on_one_Si": 12, "O_O_bonds": 0}, "structure_from_the_learned_potentials": {"cell_angstrom": [10.5, 10.5, 29.0], "elements": "Si Si Si O O Si O Si O O O O O Si O Si O Si O O O Si O O Si O O O O O Si Si Si O Si Si O Si O O O O Si O Si O O O O O Si Si O O O Si Si O O O Si O O Si O O O O O O O O O O Hf O Hf Hf Hf O O Hf O O O O O O Hf Hf O Hf Hf O O Hf Hf O O Hf Hf Hf O O O Hf O Hf O Hf Hf O O O O O Hf O O Hf O O O O O O O O O O Hf O O O O O Hf O O Hf O O O Hf Zr O O O O O Ce O O Zr O Zr O O O Zr Zr Zr O O O Ce O O", "tags": "011111111000010101011101111100100011001111100111110000000001000010010111211122221121122112212122121221212111221211121122111121211211222121222221111111111111111111111111", "positions_angstrom": [[6.223, 4.49, 6.398], [5.885, 4.705, 9.274], [9.039, 2.036, 10.699], [4.952, 3.662, 16.087], [7.242, 7.553, 12.52], [1.64, 5.609, 10.518], [0.801, 5.07, 9.257], [0.421, 5.702, 13.475], [1.715, 6.097, 14.47], [4.187, 0.811, 5.747], [7.568, 8.087, 5.849], [6.368, 3.982, 7.926], [7.666, 4.291, 5.65], [6.385, 8.645, 11.72], [9.73, 7.758, 7.33], [2.246, 9.693, 12.81], [4.166, 2.169, 7.942], [8.993, 3.402, 13.46], [9.373, 4.705, 7.584], [5.343, 3.753, 10.451], [5.82, 9.742, 12.817], [2.305, 7.56, 15.08], [4.89, 8.663, 6.202], [9.732, 6.682, 13.9], [10.029, 10.012, 12.061], [4.73, 5.883, 8.996], [6.941, 5.826, 9.867], [7.012, 9.665, 10.626], [3.679, 10.112, 8.041], [10.27, 10.38, 7.058], [7.362, 10.466, 9.27], [9.988, 9.17, 8.072], [6.169, 7.696, 6.658], [6.127, 0.39, 8.223], [5.824, 7.005, 9.51], [4.173, 4.234, 11.494], [9.416, 6.224, 5.301], [9.2, 7.764, 5.795], [9.721, 3.18, 9.831], [2.795, 4.485, 10.69], [3.71, 7.083, 15.769], [7.638, 6.23, 16.442], [1.325, 8.586, 10.237], [8.571, 9.499, 8.749], [10.389, 3.931, 8.597], [5.309, 7.862, 10.766], [10.038, 0.824, 11.093], [7.842, 1.429, 9.802], [2.013, 7.13, 10.11], [10.396, 8.733, 11.078], [9.216, 4.729, 5.954], [3.746, 9.859, 6.421], [6.428, 7.874, 8.282], [5.076, 3.48, 5.792], [2.205, 9.547, 5.88], [0.645, 10.102, 5.724], [0.906, 2.618, 6.055], [0.977, 9.071, 8.692], [0.717, 1.18, 5.253], [4.175, 3.004, 12.577], [3.995, 2.358, 6.321], [5.842, 6.102, 6.36], [2.51, 2.918, 5.929], [4.596, 0.791, 8.704], [4.571, 0.907, 10.339], [0.59, 2.769, 7.675], [10.373, 3.712, 5.378], [2.353, 9.432, 11.191], [10.183, 8.895, 5.029], [8.688, 9.972, 12.947], [0.43, 3.406, 17.03], [4.374, 5.488, 12.473], [9.689, 4.666, 22.148], [6.218, 1.041, 18.294], [7.772, 4.935, 18.038], [2.688, 5.923, 18.358], [0.94, 0.53, 22.441], [6.189, 8.439, 23.538], [2.685, 3.192, 23.541], [6.189, 9.913, 22.149], [5.767, 6.044, 14.725], [9.734, 2.006, 19.922], [6.189, 1.94, 21.956], [0.938, 0.858, 20.413], [4.461, 8.597, 20.041], [4.437, 1.896, 23.914], [0.939, 1.901, 23.914], [9.698, 0.943, 18.194], [6.36, 2.309, 19.879], [9.689, 3.194, 23.541], [2.69, 9.916, 22.155], [9.72, 7.318, 19.679], [6.186, 3.191, 23.54], [2.632, 8.429, 13.739], [0.939, 7.149, 23.914], [9.692, 8.443, 23.542], [4.382, 10.16, 18.514], [2.689, 1.943, 21.955], [4.397, 0.776, 20.229], [4.439, 0.529, 22.44], [4.437, 5.777, 22.434], [7.319, 10.265, 14.311], [6.192, 7.189, 21.952], [4.449, 6.024, 20.317], [7.935, 1.896, 23.912], [1.103, 9.542, 17.647], [2.558, 3.263, 15.003], [2.614, 2.035, 19.895], [7.94, 7.146, 23.907], [0.938, 5.782, 22.438], [6.144, 7.443, 19.83], [0.935, 4.343, 23.967], [8.033, 3.231, 16.796], [0.861, 3.323, 19.864], [2.842, 3.334, 18.155], [4.437, 4.337, 23.962], [1.016, 4.733, 18.484], [0.924, 6.057, 20.267], [9.695, 1.945, 21.957], [2.69, 8.441, 23.54], [6.948, 8.504, 15.194], [5.791, 6.18, 18.167], [7.949, 0.834, 20.308], [8.213, 3.317, 19.604], [7.937, 4.338, 23.963], [7.788, 6.015, 20.037], [9.691, 9.915, 22.154], [7.924, 8.505, 19.891], [1.309, 8.324, 16.079], [6.188, 4.663, 22.148], [2.702, 7.47, 19.763], [7.871, 0.542, 16.157], [4.44, 7.144, 23.907], [2.688, 7.192, 21.954], [9.7, 7.195, 21.955], [9.683, 8.661, 17.953], [7.938, 5.778, 22.436], [2.498, 0.679, 18.383], [2.686, 4.665, 22.152], [7.939, 0.527, 22.441], [4.441, 9.586, 23.965], [7.938, 9.587, 23.966], [0.941, 9.591, 23.971], [4.366, 4.674, 18.77], [9.684, 2.007, 16.327], [3.242, 0.411, 13.149], [2.968, 8.743, 18.065], [9.746, 5.726, 18.307], [9.139, 2.097, 14.409], [0.732, 10.136, 13.138], [3.978, 4.773, 14.473], [0.985, 0.739, 16.274], [4.358, 0.946, 16.623], [6.153, 2.127, 16.342], [4.416, 3.284, 20.194], [5.763, 7.264, 16.333], [7.885, 4.505, 13.842], [5.96, 8.798, 17.94], [0.964, 8.51, 19.599], [2.594, 2.024, 16.488], [7.743, 6.47, 14.16], [4.826, 1.107, 12.35], [8.524, 2.789, 12.026], [6.076, 1.391, 14.287], [6.086, 3.678, 18.356], [7.984, 9.968, 18.254], [10.453, 4.147, 13.596], [0.88, 5.817, 11.932]]}, "structure_after_r2SCAN": {"cell_angstrom": [10.5, 10.5, 29.0], "elements": "Si Si Si O O Si O Si O O O O O Si O Si O Si O O O Si O O Si O O O O O Si Si Si O Si Si O Si O O O O Si O Si O O O O O Si Si O O O Si Si O O O Si O O Si O O O O O O O O O O Hf O Hf Hf Hf O O Hf O O O O O O Hf Hf O Hf Hf O O Hf Hf O O Hf Hf Hf O O O Hf O Hf O Hf Hf O O O O O Hf O O Hf O O O O O O O O O O Hf O O O O O Hf O O Hf O O O Hf Zr O O O O O Ce O O Zr O Zr O O O Zr Zr Zr O O O Ce O O", "tags": "011111111000010101011101111100100011001111100111110000000001000010010111211122221121122112212122121221212111221211121122111121211211222121222221111111111111111111111111", "positions_angstrom": [[6.223, 4.49, 6.398], [5.848, 4.702, 9.253], [9.012, 2.042, 10.624], [4.761, 3.731, 15.857], [7.146, 7.591, 12.402], [1.576, 5.596, 10.441], [0.751, 5.161, 9.145], [0.205, 5.595, 13.343], [1.476, 5.996, 14.363], [4.187, 0.811, 5.747], [7.568, 8.087, 5.849], [6.368, 3.982, 7.926], [7.666, 4.291, 5.65], [6.303, 8.694, 11.608], [9.73, 7.758, 7.33], [2.138, 9.659, 12.809], [4.166, 2.169, 7.942], [8.705, 3.364, 13.308], [9.373, 4.705, 7.584], [5.272, 3.708, 10.373], [5.681, 9.736, 12.719], [2.048, 7.46, 14.975], [4.89, 8.663, 6.202], [9.532, 6.604, 13.736], [9.938, 9.983, 12.052], [4.695, 5.876, 8.947], [6.875, 5.823, 9.889], [6.994, 9.759, 10.607], [3.679, 10.112, 8.041], [10.27, 10.38, 7.058], [7.377, 10.491, 9.218], [9.988, 9.17, 8.072], [6.169, 7.696, 6.658], [6.127, 0.39, 8.223], [5.776, 6.999, 9.472], [4.049, 4.186, 11.338], [9.416, 6.224, 5.301], [9.2, 7.764, 5.795], [9.841, 3.191, 9.896], [2.686, 4.413, 10.518], [3.432, 6.969, 15.692], [7.334, 6.144, 16.242], [1.288, 8.589, 10.24], [8.571, 9.499, 8.749], [10.389, 3.931, 8.597], [5.228, 7.93, 10.657], [9.942, 0.823, 11.132], [7.924, 1.468, 9.599], [1.983, 7.135, 10.172], [10.347, 8.725, 11.062], [9.216, 4.729, 5.954], [3.746, 9.859, 6.421], [6.428, 7.874, 8.282], [5.076, 3.48, 5.792], [2.205, 9.547, 5.88], [0.645, 10.102, 5.724], [0.906, 2.618, 6.055], [0.977, 9.071, 8.692], [0.717, 1.18, 5.253], [3.989, 3.001, 12.464], [3.995, 2.358, 6.321], [5.842, 6.102, 6.36], [2.51, 2.918, 5.929], [4.596, 0.791, 8.704], [4.519, 0.895, 10.33], [0.59, 2.769, 7.675], [10.373, 3.712, 5.378], [2.297, 9.463, 11.19], [10.183, 8.895, 5.029], [8.595, 9.887, 12.932], [0.143, 3.321, 16.767], [4.215, 5.48, 12.268], [9.312, 4.59, 21.905], [5.88, 0.947, 18.084], [7.42, 4.85, 17.853], [2.323, 5.848, 18.132], [0.563, 0.454, 22.198], [5.812, 8.363, 23.295], [2.308, 3.116, 23.297], [5.812, 9.837, 21.905], [5.508, 6.161, 14.45], [9.373, 1.925, 19.695], [5.811, 1.864, 21.712], [0.575, 0.785, 20.174], [4.098, 8.53, 19.829], [4.06, 1.82, 23.67], [0.561, 1.825, 23.67], [9.397, 0.835, 17.987], [6.0, 2.218, 19.654], [9.311, 3.118, 23.297], [2.313, 9.84, 21.911], [9.359, 7.238, 19.442], [5.808, 3.115, 23.296], [2.47, 8.324, 13.659], [0.562, 7.073, 23.67], [9.314, 8.367, 23.299], [4.014, 10.095, 18.287], [2.312, 1.867, 21.712], [4.027, 0.704, 19.988], [4.061, 0.453, 22.196], [4.059, 5.701, 22.19], [7.142, 10.229, 14.183], [5.814, 7.113, 21.708], [4.081, 5.953, 20.071], [7.557, 1.82, 23.668], [0.731, 9.487, 17.444], [2.337, 3.208, 14.78], [2.244, 1.971, 19.648], [7.562, 7.07, 23.664], [0.561, 5.706, 22.194], [5.771, 7.372, 19.601], [0.557, 4.267, 23.723], [7.734, 3.166, 16.637], [0.492, 3.245, 19.602], [2.501, 3.268, 17.913], [4.06, 4.261, 23.718], [0.665, 4.662, 18.236], [0.561, 5.981, 20.027], [9.317, 1.869, 21.713], [2.312, 8.365, 23.297], [6.766, 8.505, 15.115], [5.476, 6.086, 17.951], [7.592, 0.745, 20.068], [7.848, 3.237, 19.404], [7.56, 4.262, 23.719], [7.427, 5.927, 19.831], [9.314, 9.839, 21.91], [7.564, 8.412, 19.65], [0.99, 8.235, 15.898], [5.81, 4.587, 21.905], [2.34, 7.394, 19.534], [7.586, 0.52, 16.024], [4.063, 7.068, 23.664], [2.31, 7.116, 21.71], [9.322, 7.119, 21.711], [9.33, 8.565, 17.724], [7.56, 5.702, 22.192], [2.125, 0.613, 18.14], [2.308, 4.589, 21.908], [7.561, 0.451, 22.197], [4.064, 9.51, 23.722], [7.56, 9.511, 23.722], [0.564, 9.515, 23.727], [4.013, 4.594, 18.521], [9.361, 1.925, 16.134], [3.124, 0.357, 13.24], [2.599, 8.687, 17.867], [9.384, 5.628, 18.087], [8.786, 2.027, 14.226], [0.631, 10.114, 13.136], [3.743, 4.787, 14.254], [0.623, 0.658, 16.025], [4.016, 0.963, 16.435], [5.83, 2.109, 16.177], [4.04, 3.216, 19.956], [5.505, 7.213, 16.14], [7.606, 4.474, 13.688], [5.599, 8.731, 17.749], [0.596, 8.437, 19.386], [2.208, 1.964, 16.233], [7.544, 6.444, 14.016], [4.649, 1.1, 12.34], [8.282, 2.783, 11.853], [5.862, 1.376, 14.159], [5.733, 3.57, 18.141], [7.628, 9.884, 18.019], [10.183, 4.058, 13.478], [0.767, 5.671, 11.84]]}, "run_times": ["melt and quench of 2 cells with the learned potential PET-MAD, 64 runs (168 atoms): 2,177 to 7,781 s each on 4 vCPUs (AMD EPYC, Intel Xeon).", "r²SCAN relaxation, 128 runs (168 atoms): 385 to 3,536 s each on 16 vCPUs (AMD EPYC, Intel Xeon).", "HSE06 single point, 4 runs (168 atoms): 550 to 2,776 s each on 16 vCPUs (AMD EPYC, Intel Xeon)."]}